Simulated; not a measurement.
{"formula": "Li3FeCuH6", "space_group": "R-3m", "property": "spin–orbit splittings at the band edges", "method": {"name": "r²SCAN with spin–orbit coupling", "program": "dft", "known_error": "In our tests on 11 semiconductors with no atom heavier than tellurium, r²SCAN's split-off energies were typically 5% under the measured ones (in Carrier and Wei, arXiv:cond-mat/0403409), while its gaps are usually too narrow, and its spin splittings have had only one test against measurement (Sakano et al., arXiv:1205.3005)."}, "notes": ["The bands, and so the gap, were made self-consistent with spin–orbit coupling, with no atom moved.", "The crystal has an inversion, which with time reversal keeps every level twofold, so no band's spins are split.", "Coordinates of k are in the reciprocal axes of the conventional cell.", "The remaining notes are on the crystal's structure and ground state.", "The gap in r²SCAN is typically 20 to 30% too narrow, by our tests.", "r²SCAN puts the magnetic metals Cr, Fe and Co too low in energy beside many of their compounds, so this crystal's energy above the hull may be too high."], "structure": {"cell": {"a": 8.201, "c": 4.787}, "sites": [["Li", "9d", 0.5, 0, 0.5], ["Fe", "3a", 0, 0, 0], ["Cu", "3b", 0, 0, 0.5], ["H", "18h", 0.0908, 0.9092, 0.1966]], "relaxed_in": "r²SCAN", "starting_structure": "a calculated one, made by putting other elements into a structure from the Materials Project or the Crystallography Open Database and relaxing it with the learned potential PET-OMat"}, "values": {"r²SCAN_gap_without_the_coupling_eV": 1.51, "r²SCAN_gap_with_the_coupling_eV": 1.5, "valence_top_at": "Γ", "conduction_bottom_at": "zone-boundary point k = (0, 1, 0.5)", "valence_spin_splitting_meV": 0, "valence_spin_splitting_coefficient_α_eV_Å": 0, "conduction_spin_splitting_meV": 0, "conduction_spin_splitting_coefficient_α_eV_Å": 0}, "ground_state": {"method": "r²SCAN", "program": "dft", "energy_above_hull_meV_per_atom": 48, "magnetic_order": "none"}, "notes_on_the_results": {"notes": ["Without the coupling, neither edge is a threefold level that lies clear of the other bands, so no split-off energy is given."]}, "run_times": {"this_property": ["r²SCAN+SOC single point with band energies (11 atoms, 5×5×5 k-mesh, with a search for the band edges over many further k-points): 5 s on 16 vCPUs (Intel Xeon)."]}}